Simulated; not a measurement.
{"formula": "Y3ZnS2", "space_group": "Immm", "property": "optical response and colour of a metal", "method": {"name": "r²SCAN", "program": "dft", "known_error": "In our tests on 21 metals, its reflectance near 633 nm missed the measured one by 4 percentage points in the median, but by 19 to 28 in copper, TiN and AuAl₂, and in an earlier test by 38 in VN."}, "notes": ["The spectrum is that of independent particles, without local fields or spin–orbit coupling. The free electrons' damping isn't calculated, but taken as 0.1 eV. The transitions between bands are smeared by 0.1 eV, and their lifetimes, which would smooth peaks and dips, are left out.", "A reflectance is a flat surface's at normal incidence, and the colour is that of its mirror reflection in daylight. They and ε are means over polarisations. The film is free-standing and has that mean ε, and the sunlight is AM1.5G. The sphere is far smaller than the wavelength, and a value for a range is a mean over photon energy.", "The lowest plasmon is taken as the first energy at which ε₁ rises through zero with an ε₂ under 2, or under 5 if that zero is sharp. The strongest peak of energy loss can lie far higher. Over 8 eV ε₁ often grazes zero, so the plasmon can be many eV wide, and another zero could have counted. Its energy hasn't been tested against measurement."], "values": {"unscreened_plasma_energy_of_free_electrons_eV": 3.25, "least_unscreened_plasma_energy_over_polarisations_eV": 3.01, "polarisation_of_plasmon_and_onset": "along a", "lowest_plasmon_eV": 15.55, "interband_onset_eV": null, "reflectance_percent": {"450 nm": 41, "550 nm": 47, "633 nm": 47, "650 nm": 47}, "permittivity_at_633_nm": {"ε1": 0.62, "ε2": 13}, "interband_ε2": {"0.5 eV": 26, "0.75 eV": 18, "1 eV": 16, "1.25 eV": 16, "1.5 eV": 14, "2 eV": 13, "3 eV": 6.4, "5 eV": 5.0}, "colour_CIELAB": {"L*": 73, "a*": -2, "b*": 6, "C*": 7}, "sunlight_absorbed_by_an_opaque_piece_percent": 53, "daylight_through_a_10_nm_film_percent": 36, "width_of_hyperbolic_range_eV": 0.0, "absorption_of_a_small_sphere_in_water_um2_per_um3": {"400 to 700 nm": 25, "700 to 1350 nm": 7.9}, "mean_interband_ε2_from_800_to_2500_nm": 17}, "structure": {"cell": {"a": 3.884, "b": 5.649, "c": 12.241}, "sites": [["Y", "2a", 0, 0, 0], ["Y", "4i", 0, 0, 0.3269], ["Zn", "2d", 0.5, 0, 0.5], ["S", "4j", 0.5, 0, 0.1661]], "relaxed_in": "r²SCAN", "starting_structure": "a calculated one from the Alexandria database"}, "ground_state": {"method": "r²SCAN", "program": "dft", "energy_above_hull_meV_per_atom": 30, "magnetic_order": "none"}, "notes_on_the_results": {"notes": ["The free electrons' plasma energy is 3.25 eV (3.6 along a, 3.0 along b and 3.1 along c). The plasmon is given for light polarised along a, where the crystal conducts best. That polarisation's ε₁ first rises through zero at 1.01 eV, but with an ε₂ of 11 that is too damped to count as a plasmon. The lowest zero that is sharp, or has little loss, is the plasmon at 15.55 eV.", "Up to 8 eV, the mean ε₂ of the transitions between bands has a local peak of 6.0 at 4.4 eV. For light polarised along a, the ε₂ of the transitions between bands is already over 1 at 0.3 eV, the lowest energy that is looked at, so no onset is given. A clear window, in which it stays under 1 just above the plasmon, is looked for only where the plasmon lies under 5 eV.", "At 633 nm, by axis, ε is 0.47 + 12i along a, 4.6 + 14i along b and −3.2 + 13i along c. Depending on the polarisation, it reflects 44% along a, 43% along b and 52% along c, a contrast of 9 points.", "Between 0.5 and 5 eV, a small sphere of it in water absorbs with its most prominent peak at 3.28 eV, where its cross-section for each volume is 42 μm² per μm³ and ε is −0.86 + 6.0i for the polarisation that absorbs most. By 5 eV that cross-section has risen further, to 53. The sphere's plasmon needs ε₁ near −3.5 and a small ε₂.", "From 2.89 eV to 3.68 eV, ε₁ is negative for one polarisation and positive for another, and that is the widest of several such stretches. But to count as hyperbolic it has to be larger in size than ε₂ in both, and no such range is 0.05 eV wide. Within that stretch it comes nearest at 3.18 eV, where ε is 0.64 + 5.9i along a, −1.6 + 6.7i along b and 1.2 + 5.0i along c."]}, "run_times": {"this_property": ["r²SCAN single point with independent-particle optics (6 atoms, 480 k-points, 240-point k-mesh for the optics, 83 bands, k·p interpolation between the k-points): 35 s on 4 vCPUs (AMD EPYC)."]}}